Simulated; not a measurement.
{"formula": "Ni5Ga2Al", "space_group": "I4/mmm", "property": "orbital make-up of the electronic states", "method": {"name": "r²SCAN, with Löwdin's projections of the states", "program": "our DFT code", "known_error": "In our tests on 61 crystals, our DFT code and VASP agreed within 0.05 eV on a centre and 1 point on a share nine times in ten, but another choice of orbitals often changes a share by 10 to 60% of itself, and typically moves a centre by 0.1 eV, or by 0.3 for an early metal's d and 0.7 for a metal's p."}, "notes": ["Our DFT code projects the states on free atoms' orbitals, made orthogonal by Löwdin's method, and our own script averages over energy, so counts and shares are approximate.", "A shell's centre is the mean energy of the middle 80% of its filled states, over all its element's atoms, and its marks are the means around their 10% and 90% points. Its count includes its share of the bonds, so a formally empty shell has one too.", "Energies are from the Fermi level, and states are counted down to −12 eV, or −17 for Ga 4s, Ga 4p and Al 3p. A shell may have gaps between its marks, so its centre is a mean and needn't be a level. Weight in a distant band can pull a mark far out, and the centre too.", "Densities of states are of both spins, and are converged to about 5%, except beside narrow peaks and in dips. Those at the Fermi level are averaged over about 0.1 eV, so beside a steep edge they take in its tail.", "The rest of the states lies in shells that aren't named, such as most elements' outer s, or in no orbital, as between the atoms. Most metals' empty p shells aren't projected on, so their neighbours' counts and shares take in part of that weight."], "values": {"filled_shells": {"Ni 3d": {"electrons_per_atom": 8.9, "centre_eV": -2.01, "lower_mark_eV": -3.7, "upper_mark_eV": -0.6}, "Ga 4s": {"electrons_per_atom": 1.1, "centre_eV": -7.93, "lower_mark_eV": -11.5, "upper_mark_eV": -3.8}, "Ga 4p": {"electrons_per_atom": 2.5, "centre_eV": -4.87, "lower_mark_eV": -9.5, "upper_mark_eV": -1.4}, "Al 3p": {"electrons_per_atom": 2.4, "centre_eV": -4.17, "lower_mark_eV": -7.1, "upper_mark_eV": -1.9}}, "states_at_the_fermi_level_per_eV_per_atom": 0.5, "mean_states_per_eV_per_atom_in_ranges_from_the_fermi_level": {"−1.5 to 0 eV": 1.37, "−0.3 to 0 eV": 0.61, "0 to 0.3 eV": 0.44, "0 to 1.5 eV": 0.36}, "shares_at_the_fermi_level_percent": {"Ni 3d": 71, "Ga 4p": 13, "Al 3p": 4, "Ga 4s": 1, "the rest": 11}, "states_at_the_fermi_level_per_eV_per_atom_of_its_element": {"Ni 3d": 0.57, "Ga 4s": 0.025, "Ga 4p": 0.27, "Al 3p": 0.15}}, "structure": {"cell": {"a": 3.718, "c": 13.259}, "sites": [["Ni", "2a", 0, 0, 0], ["Ni", "8g", 0, 0.5, 0.1258], ["Ga", "4e", 0, 0, 0.2463], ["Al", "2b", 0, 0, 0.5]], "relaxed_in": "r²SCAN", "starting_structure": "a calculated one from the Alexandria database"}, "ground_state": {"method": "r²SCAN", "program": "our DFT code", "energy_above_hull_meV_per_atom": 58, "magnetic_order": "none"}, "notes_on_the_results": {"notes": ["Within 1.5 eV of the Fermi level the density of states, per eV and atom and averaged over about 0.1 eV, is highest (2.68) at the lower end of that range. Within 1.5 eV of the Fermi level it is lowest (0.27) at the upper end of that range.", "The remaining notes are on the crystal's structure and ground state.", "Another structure of this formula, one from OQMD in space group Cmmm, lies 45 meV per atom below the crystal."]}, "run_times": {"this_property": ["Our DFT code, r²SCAN single point with density of states (8 atoms, 10×10×10 k-mesh, 18×18×18 k-mesh for the density of states): 16 s on 16 vCPUs (AMD EPYC)."]}}